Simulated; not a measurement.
{"formula": "GaAl2As3", "space_group": "Cc", "property": "surface energy and band edges", "of": {"face": "(1 1 0)", "terminations": ["half a plane of As, with Ga at 0.24 Å, As at 0.96 Å and Al at 1.20 Å beneath it as cut", "half a plane of As, with Ga at 0.72 Å, As at 0.96 Å and Al at 1.68 Å beneath it as cut"]}, "method": {"name": "r²SCAN on a slab", "program": "dft"}, "notes": ["The cut leaves half of one plane on each side, and a face that ends in a whole plane can have very different values.", "The cut breaks 6.3 Ga–As (2.46 Å) and 4.2 Al–As (2.46 Å) bonds per nm², for the two new faces together.", "The slab's two sides differ, so its energy and stress are their means, and any pair of numbers is in the order of the terminations.", "The slab is bare and stoichiometric. A learned potential (PET-OMat) chose its cut.", "The remaining notes are on the crystal's structure and ground state.", "The gap in r²SCAN is typically 20 to 30% too narrow, by our tests."], "caution": "Some of these results are doubtful; see the notes after them.", "structure": {"cell": {"a": 6.948, "b": 12.043, "c": 6.948, "beta": 109.41}, "sites": [["Ga", "4a", 0, 0.0831, 0], ["Al", "4a", 0.0001, 0.2499, 0.4999], ["Al", "4a", 0.4993, 0.0834, 0.4999], ["As", "4a", 0.3745, 0.4166, 0.1248], ["As", "4a", 0.3749, 0.2501, 0.6251], ["As", "4a", 0.3752, 0.0834, 0.125]], "relaxed_in": "r²SCAN", "starting_structure": "a calculated one from the Alexandria database", "slab": {"atoms": 72, "thickness_A": 17.3, "surface_cell": {"a": 6.95, "b": 13.9, "gamma": 99.6}}}, "values": {"mean_surface_energy_J_per_m2": null, "ionisation_energy_eV": null, "electron_affinity_eV": null}, "ground_state": {"method": "r²SCAN", "program": "dft", "energy_above_hull_meV_per_atom": 3, "magnetic_order": "none"}, "notes_on_the_results": {"notes": ["As cut, the slab has an electric field inside, from a polar cut or from charge that passes between its sides, and it wasn't relaxed. Another termination of this face needn't have one. Such a field tilts a slab's levels, and makes its energy depend on its thickness. So its figures are unreliable, and none is given as a value."], "on_the_method": {"known_error": "None applies, since it gives no value."}}, "run_times": {"this_property": ["The learned potential PET-OMat, first guess at the structure, which DFT may not use (12 atoms): 6 s on 4 vCPUs (AMD EPYC).", "The learned potential PET-OMat, screening and relaxations of candidate slabs, 5 runs (at most 128 atoms): from 27 s (1 face) to 4.4 min (15 faces) on 16 vCPUs, summing to 8.4 min.", "r²SCAN relaxation in a fixed cell, 4 runs (cell with vacuum): from 16 s (24 atoms, 9 k-points, 4 steps) to 91 s (108 atoms, 3 k-points, 4 steps) on 16 vCPUs (AMD EPYC), summing to 3.3 min.", "r²SCAN single point, 10 runs: from 11 s (12 atoms, 36 k-points) to 1.9 min (36 atoms, 9 k-points, cell with vacuum) on 4 vCPUs (AMD EPYC), summing to 5.8 min.", "r²SCAN single point, 19 runs: from 17 s (72 atoms, 2 k-points, cell with vacuum) to 3.7 min (72 atoms, 40 k-points, cell with vacuum) on 16 vCPUs (AMD EPYC), summing to 24 min.", "r²SCAN single point with band energies, 2 runs (cell with vacuum): 46 s (36 atoms, 9 k-points, bands at 20 k-points) and 4.6 min (108 atoms, 6 k-points, bands at 11 k-points) on 16 vCPUs (AMD EPYC).", "r²SCAN single point with band energies, 2 runs (12 atoms, bands at 1 k-point): 10 s (3×3×3 k-mesh) and 13 s (36 k-points) on 4 vCPUs (AMD EPYC).", "HSE06 single point with band energies (12 atoms, 36 k-points, bands at 1 k-point): 42 s on 16 vCPUs (Intel Xeon).", "HSE06 single point, 2 runs (cell with vacuum): 2.5 min (24 atoms, 4 k-points) and 31 min (72 atoms, 2 k-points) on 16 vCPUs (AMD EPYC).", "Together these used 20 vCPU-hours.", "These runs were for 8 cuts of its faces together."]}}